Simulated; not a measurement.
{"layers_of": "CO", "formula": "CO", "series": "Only the coverage changes.", "face": "Pt(111)", "about": "Part of a network of reactions for the thermal atomic layer deposition of Pt on itself. The slab was cut from the crystal at rev-vdW-DF2's lattice (a = 3.954 Å), and is 6.8 Å thick, with its lowest 50% of atoms held. In rev-vdW-DF2's tests of this slab with Cl, CO and an adatom, a finer k-mesh than the energies' moved an energy of adsorption by up to 0.02 eV (1.5%), a wider cell (where the site was the same) by 0.03 eV (1.7%), and more held layers by 0.04 eV (2.7%), where the percentages are of those energies' mean size.", "method": "Plane-wave PAW DFT in our DFT code. rev-vdW-DF2 made the structures and vibrations, from starts that learned potentials proposed, and r²SCAN+rVV10, optB88-vdW and RPBE are single points on those structures. optB88-vdW is close kin to rev-vdW-DF2, so their agreement shows little. RPBE has no dispersion, so it binds large fragments too weakly, to the slab and to each other. A star marks what is adsorbed. Energies are electronic, with no zero-point energy unless they say so. PET-MAD ran with D3 dispersion. The slab is Pt76, with its lowest 38 atoms held, in a cell of 1.29 nm² by 25 Å, with a dipole correction. Its k-mesh is 2×2 shifted for structures and 3×3 shifted for energies, which are extrapolated from a Gaussian smearing of 0.2 eV. Each energy had a search for lower electronic states. rev-vdW-DF2's also tested for a magnet, and the other methods have spin only where it found one. Each layer is the lowest that was found with every copy whole and touching the slab, and with no atom of the slab over about 1.8 Å from its site. It has to repeat with the cell, so an order that doesn't fit is missed. Copies may not come within bonding distance, of about 1.25 single bonds, except by metal, Si or B atoms, or as bare P. Nothing here tests a layer against breaking up, or against a compound of the film.", "known_errors": ["Against 9 binding energies of H, O and small molecules on Ru, Rh and Ir, derived from measurements, the mean absolute error was 0.33 eV (29% of the mean size) in rev-vdW-DF2, 0.49 (43%) in r²SCAN+rVV10, 0.33 (29%) in optB88-vdW and 0.29 (25%) in RPBE. In rev-vdW-DF2, all of them were too strong. RPBE's error is mostly that of NH₃ and two alkanes, which it binds too weakly or not at all. In rev-vdW-DF2, 7 differences between them of over 0.2 eV (0.61 on average) were 25% off, and 100% had the right sign. So rev-vdW-DF2 missed our pass mark (0.2 eV and 25%, with differences under 50% off and 85% right in sign). Trends between faces are barely tested. No measured case had a halogen, a precursor or a large ligand, or was on Mo or a compound.", "Against the 7 densest layers seen in vacuum on Ru and Rh, the mean absolute error was 0.10 of a layer (17% of the mean size) in rev-vdW-DF2, 0.14 (23%) in r²SCAN+rVV10, 0.10 (17%) in optB88-vdW and 0.08 (14%) in RPBE. Ours end where one more molecule binds by under 30 kT, partly at assumed temperatures, and Cl's and Br's were 56% and 31% too dense in rev-vdW-DF2, though slow sticking may limit the measured ones. Against 2 measured falls of binding with coverage on Ru, the mean absolute error was 0.18 eV (41% of the mean size) in rev-vdW-DF2, 0.15 (34%) in r²SCAN+rVV10, 0.18 (40%) in optB88-vdW and 0.07 (16%) in RPBE. So rev-vdW-DF2 met our pass mark (20% in the layers, and 0.2 eV and 50% in the falls). No measured case was of a large ligand, or on Mo or a compound.", "For 42 random fragments and faces, a search twice as long from another seed differed by 0.010 eV a copy on average over 216 counts (4% of their mean change with coverage), and 0.24 at worst, where no atom of the slab had moved by over 0.8 Å. Where one had, it was 0.037 eV a copy on average over 69 counts (11% of their mean change with coverage), and 0.23 at worst.", "In 54 random cases with no spin in the narrower cells, VASP's r²SCAN+rVV10 gave the changes in a copy's mean energy with coverage within 0.011 eV of this program's on average (2.4% of their mean size), and 0.05 eV at worst."], "search": "At each count the learned potential PET-MAD began 48 to 96 relaxations, of ordered and random arrangements and of changes to the lowest. Another learned potential also ranked the lowest, with short anneals. DFT relaxed up to 4 of each count, and a lower one may exist.", "reaction": "CO(g) → CO*", "how_to_read": "A further copy's energy is the mean for those added since the row before. Structures have z from the clean slab's highest atom. Only the last listed copy vibrates, with everything else still, and it needn't be a typical one.", "clean_face_in_rev-vdW-DF2": {"sides_Å": [[12.19, 0.0], [-6.09, 10.55]], "repeats_of_its_smallest_cell": 19, "work_function_eV": 5.95, "highest_atoms_Å": "Pt -1.60 6.85 -2.30; Pt -1.92 9.63 -2.30; Pt 1.61 0.18 -2.30; Pt 1.29 2.96 -2.30; Pt 0.96 5.74 -2.30; Pt 0.64 8.51 -2.30; Pt 3.85 1.85 -2.30; Pt 3.53 4.63 -2.30; Pt 3.21 7.40 -2.30; Pt 2.89 10.18 -2.30; Pt 6.42 0.74 -2.30; Pt 6.10 3.52 -2.30; Pt 5.78 6.29 -2.30; Pt 5.45 9.07 -2.30; Pt 8.66 2.40 -2.30; Pt 8.34 5.18 -2.30; Pt -4.17 7.96 -2.30; Pt 11.23 1.29 -2.30; Pt -1.28 4.07 -2.30; Pt -3.20 6.67 0.00; Pt -3.52 9.45 0.00; Pt 0.01 0.00 0.00; Pt -0.31 2.78 0.00; Pt -0.63 5.56 0.00; Pt -0.96 8.34 0.00; Pt 2.25 1.67 0.00; Pt 1.93 4.45 0.00; Pt 1.61 7.23 0.00; Pt 1.29 10.01 0.00; Pt 4.82 0.56 0.00; Pt 4.50 3.34 0.00; Pt 4.18 6.12 0.00; Pt 3.86 8.89 0.00; Pt 7.06 2.23 0.00; Pt 6.74 5.01 0.00; Pt 6.42 7.78 0.00; Pt 9.63 1.12 0.00; Pt 9.31 3.89 0.00"}, "layers": [{"copies": 1, "per_nm²": 0.8, "each_further_copy_eV": {"rev-vdW-DF2": -1.92, "r²SCAN+rVV10": -2.15, "optB88-vdW": -1.82, "RPBE": -1.41, "range": "0.74 eV, 41% of their mean size (0.33 eV without RPBE)", "signs": "agree"}, "in_rev-vdW-DF2": {"copies_by_their_bonds": {"C to 3 Pt": 1}, "bonds_to_the_slab_Å": {"C–Pt": "2.10 to 2.11"}, "mean_bader_charge_e": -0.2, "work_function_eV": 6.15, "largest_move_of_a_slab_atom_Å": 0.11, "the_last_copy's_wavenumbers_cm-1": "158 159 306 311 337 1740", "structure_Å": "C 10.27 2.60 1.41; O 10.27 2.60 2.60"}}, {"copies": 3, "per_nm²": 2.3, "each_further_copy_eV": {"rev-vdW-DF2": -1.78, "r²SCAN+rVV10": -2.01, "optB88-vdW": -1.72, "RPBE": -1.34, "range": "0.67 eV, 39% of their mean size (0.29 eV without RPBE)", "signs": "agree"}, "mean_of_all_copies_eV": {"rev-vdW-DF2": -1.83, "r²SCAN+rVV10": -2.06, "optB88-vdW": -1.75, "RPBE": -1.36}, "in_rev-vdW-DF2": {"copies_by_their_bonds": {"C to 2 Pt": 2, "C to 1 Pt": 1}, "bonds_to_the_slab_Å": {"C–Pt": "1.85 to 2.02"}, "to_the_nearest_other_copy_Å": "3.87 to 3.91", "mean_bader_charge_e": -0.08, "work_function_eV": 6.17, "largest_move_of_a_slab_atom_Å": 0.19, "the_last_copy_is_bonded": "C to 1 Pt", "the_last_copy's_wavenumbers_cm-1": "49 51 395 400 468 2057", "structure_Å": "C 10.67 2.03 1.59; O 10.65 2.04 2.76; C 2.99 5.39 1.58; O 2.97 5.42 2.76; C 2.30 1.57 2.03; O 2.32 1.53 3.18"}}, {"copies": 6, "per_nm²": 4.7, "each_further_copy_eV": {"rev-vdW-DF2": -1.75, "r²SCAN+rVV10": -1.97, "optB88-vdW": -1.68, "RPBE": -1.26, "range": "0.71 eV, 43% of their mean size (0.29 eV without RPBE)", "signs": "agree"}, "mean_of_all_copies_eV": {"rev-vdW-DF2": -1.79, "r²SCAN+rVV10": -2.02, "optB88-vdW": -1.72, "RPBE": -1.31}, "in_rev-vdW-DF2": {"copies_by_their_bonds": {"C to 1 Pt": 3, "C to 2 Pt": 3}, "bonds_to_the_slab_Å": {"C–Pt": "1.85 to 2.02"}, "to_the_nearest_other_copy_Å": "3.61 to 3.87", "mean_bader_charge_e": -0.06, "work_function_eV": 6.16, "largest_move_of_a_slab_atom_Å": 0.19, "the_last_copy_is_bonded": "C to 1 Pt", "the_last_copy's_wavenumbers_cm-1": "50 55 395 402 466 2057", "structure_Å": "C 6.80 4.87 2.02; O 6.82 4.83 3.17; C 3.85 8.88 2.02; O 3.86 8.87 3.17; C 10.67 2.05 1.58; O 10.65 2.05 2.75; C -4.65 8.65 1.58; O -4.68 8.68 2.76; C 2.99 5.34 1.59; O 2.99 5.36 2.76; C 2.33 1.61 2.03; O 2.36 1.59 3.18"}}, {"copies": 9, "per_nm²": 7.0, "each_further_copy_eV": {"rev-vdW-DF2": -1.66, "r²SCAN+rVV10": -1.88, "optB88-vdW": -1.59, "RPBE": -1.14, "range": "0.74 eV, 47% of their mean size (0.29 eV without RPBE)", "signs": "agree"}, "mean_of_all_copies_eV": {"rev-vdW-DF2": -1.74, "r²SCAN+rVV10": -1.97, "optB88-vdW": -1.68, "RPBE": -1.25}, "in_rev-vdW-DF2": {"copies_by_their_bonds": {"C to 1 Pt": 5, "C to 2 Pt": 4}, "bonds_to_the_slab_Å": {"C–Pt": "1.85 to 2.02"}, "to_the_nearest_other_copy_Å": "3.19 to 3.63", "mean_bader_charge_e": -0.06, "work_function_eV": 6.19, "largest_move_of_a_slab_atom_Å": 0.19, "the_last_copy_is_bonded": "C to 1 Pt", "the_last_copy's_wavenumbers_cm-1": "52 77 390 402 461 2045", "structure_Å": "C 6.82 5.17 2.01; O 6.84 5.29 3.15; C 3.88 8.83 2.03; O 3.89 8.82 3.18; C 10.70 2.01 1.58; O 10.67 2.04 2.76; C -4.66 8.66 1.57; O -4.70 8.69 2.74; C 3.04 5.30 1.58; O 3.04 5.32 2.76; C -0.66 5.54 2.02; O -0.67 5.54 3.17; C 2.34 1.60 2.03; O 2.38 1.58 3.18; C 0.14 9.18 1.58; O 0.14 9.19 2.75; C 7.05 1.99 1.99; O 7.04 1.89 3.14"}}, {"copies": 12, "per_nm²": 9.3, "each_further_copy_eV": {"rev-vdW-DF2": -1.38, "r²SCAN+rVV10": -1.58, "optB88-vdW": -1.28, "RPBE": -0.64, "range": "0.94 eV, 77% of their mean size (0.30 eV without RPBE)", "signs": "agree"}, "mean_of_all_copies_eV": {"rev-vdW-DF2": -1.65, "r²SCAN+rVV10": -1.87, "optB88-vdW": -1.58, "RPBE": -1.1}, "in_rev-vdW-DF2": {"copies_by_their_bonds": {"C to 1 Pt": 6, "C to 3 Pt": 4, "C to 2 Pt": 2}, "bonds_to_the_slab_Å": {"C–Pt": "1.86 to 2.15"}, "to_the_nearest_other_copy_Å": "3.06 to 3.18", "mean_bader_charge_e": -0.09, "work_function_eV": 6.39, "largest_move_of_a_slab_atom_Å": 0.2, "the_last_copy_is_bonded": "C to 2 Pt", "the_last_copy's_wavenumbers_cm-1": "83 195 369 373 392 1834", "structure_Å": "C 0.62 8.45 1.43; O 0.63 8.44 2.62; C 7.41 6.54 1.42; O 7.40 6.55 2.61; C -3.79 9.47 2.01; O -3.94 9.51 3.15; C 9.25 3.83 2.01; O 9.22 3.80 3.16; C 6.03 3.53 1.46; O 6.00 3.53 2.64; C 2.42 3.11 1.50; O 2.49 3.09 2.68; C -0.36 5.49 2.03; O -0.20 5.44 3.16; C 4.85 0.61 2.01; O 4.88 0.64 3.15; C 8.08 0.91 1.43; O 8.12 0.90 2.61; C 4.04 9.04 2.00; O 4.14 9.14 3.14; C 4.02 5.99 2.00; O 3.94 5.92 3.14; C 11.94 1.38 1.57; O 11.89 1.39 2.74"}}, {"copies": 15, "per_nm²": 11.7, "each_further_copy_eV": {"rev-vdW-DF2": -0.54, "r²SCAN+rVV10": -0.81, "optB88-vdW": -0.5, "RPBE": 0.25, "range": "1.06 eV, 202% of their mean size (0.31 eV without RPBE)", "signs": "differ, but only by RPBE's"}, "mean_of_all_copies_eV": {"rev-vdW-DF2": -1.43, "r²SCAN+rVV10": -1.66, "optB88-vdW": -1.36, "RPBE": -0.83}, "in_rev-vdW-DF2": {"copies_by_their_bonds": {"C to 1 Pt": 12, "C to 3 Pt": 3}, "bonds_to_the_slab_Å": {"C–Pt": "1.85 to 2.17"}, "to_the_nearest_other_copy_Å": "2.72 to 2.95", "mean_bader_charge_e": -0.08, "work_function_eV": 6.02, "largest_move_of_a_slab_atom_Å": 0.16, "the_last_copy_is_bonded": "C to 1 Pt", "the_last_copy's_wavenumbers_cm-1": "113 147 410 426 435 2049", "structure_Å": "C -3.38 6.46 1.98; O -3.46 6.35 3.13; C -0.65 5.34 1.99; O -0.67 5.25 3.14; C 7.94 0.82 1.41; O 7.91 0.81 2.59; C 11.32 1.32 1.40; O 11.33 1.34 2.59; C 6.09 3.59 1.40; O 6.11 3.59 2.59; C 3.83 9.20 1.96; O 3.81 9.38 3.10; C 4.94 0.79 1.98; O 4.98 0.92 3.12; C 2.02 4.36 1.98; O 2.07 4.35 3.13; C 6.34 7.91 1.97; O 6.31 8.00 3.12; C -0.87 8.39 2.00; O -0.84 8.42 3.15; C -3.54 9.46 1.98; O -3.50 9.44 3.13; C 1.69 7.30 2.00; O 1.77 7.31 3.15; C 4.36 5.95 1.97; O 4.46 5.88 3.12; C 2.08 1.63 1.97; O 1.98 1.60 3.11; C 9.20 3.56 1.97; O 9.14 3.38 3.10"}}, {"copies": 17, "per_nm²": 13.2, "each_further_copy_eV": {"rev-vdW-DF2": 0.0, "r²SCAN+rVV10": -0.27, "optB88-vdW": 0.03, "RPBE": 0.93, "range": "1.20 eV, 390% of their mean size (0.30 eV without RPBE)", "signs": "differ, but only by RPBE's"}, "mean_of_all_copies_eV": {"rev-vdW-DF2": -1.26, "r²SCAN+rVV10": -1.5, "optB88-vdW": -1.2, "RPBE": -0.62}, "in_rev-vdW-DF2": {"copies_by_their_bonds": {"C to 1 Pt": 16, "C to 3 Pt": 1}, "bonds_to_the_slab_Å": {"C–Pt": "1.85 to 2.10"}, "to_the_nearest_other_copy_Å": "2.70 to 2.83", "mean_bader_charge_e": -0.08, "work_function_eV": 5.83, "largest_move_of_a_slab_atom_Å": 0.13, "the_last_copy_is_bonded": "C to 1 Pt", "the_last_copy's_wavenumbers_cm-1": "167 196 432 438 446 2006", "structure_Å": "C -0.65 5.54 1.96; O -0.65 5.54 3.11; C 2.01 4.39 1.96; O 2.03 4.38 3.12; C 9.21 3.81 1.96; O 9.20 3.81 3.11; C 9.53 1.12 1.96; O 9.51 1.12 3.11; C 2.56 1.69 1.94; O 2.70 1.71 3.09; C -3.46 9.50 1.97; O -3.46 9.51 3.12; C 3.81 8.89 1.96; O 3.79 8.91 3.11; C -3.24 6.63 1.96; O -3.26 6.60 3.11; C 1.59 7.25 1.96; O 1.58 7.28 3.11; C 5.45 2.03 1.34; O 5.46 2.03 2.54; C 6.41 7.73 1.96; O 6.40 7.71 3.11; C -0.98 8.43 1.96; O -0.98 8.44 3.12; C 4.19 6.00 1.97; O 4.19 6.00 3.12; C 7.19 -0.32 1.94; O 7.10 -0.21 3.08; C 6.61 4.70 1.95; O 6.55 4.57 3.09; C -0.28 2.75 1.96; O -0.26 2.75 3.11; C 0.03 0.01 1.96; O 0.05 0.01 3.11"}}, {"copies": 19, "per_nm²": 14.8, "each_further_copy_eV": {"rev-vdW-DF2": 0.14, "r²SCAN+rVV10": -0.09, "optB88-vdW": 0.2, "RPBE": 1.15, "range": "1.24 eV, 314% of their mean size (0.29 eV without RPBE)", "signs": "differ"}, "mean_of_all_copies_eV": {"rev-vdW-DF2": -1.12, "r²SCAN+rVV10": -1.35, "optB88-vdW": -1.05, "RPBE": -0.44}, "in_rev-vdW-DF2": {"copies_by_their_bonds": {"C to 1 Pt": 19}, "bonds_to_the_slab_Å": {"C–Pt": "1.85"}, "to_the_nearest_other_copy_Å": "2.80", "mean_bader_charge_e": -0.08, "work_function_eV": 5.75, "largest_move_of_a_slab_atom_Å": 0.1, "the_last_copy's_wavenumbers_cm-1": "204 204 434 435 438 2005", "structure_Å": "C -3.54 9.43 1.94; O -3.54 9.43 3.10; C -0.65 5.54 1.94; O -0.66 5.55 3.10; C 1.59 7.21 1.94; O 1.59 7.21 3.10; C 4.80 0.54 1.94; O 4.80 0.55 3.10; C 1.27 9.99 1.94; O 1.27 9.99 3.10; C 9.29 3.88 1.94; O 9.29 3.88 3.10; C 2.23 1.65 1.94; O 2.23 1.66 3.10; C 1.91 4.43 1.94; O 1.91 4.44 3.10; C 6.40 7.77 1.94; O 6.40 7.77 3.10; C 3.84 8.88 1.94; O 3.83 8.88 3.10; C 7.04 2.21 1.94; O 7.04 2.21 3.10; C -0.33 2.77 1.94; O -0.34 2.77 3.10; C 4.48 3.32 1.94; O 4.48 3.32 3.10; C 9.61 1.10 1.94; O 9.61 1.10 3.10; C 6.72 4.99 1.94; O 6.72 4.99 3.10; C -0.01 -0.01 1.94; O -0.01 -0.01 3.10; C 4.16 6.10 1.94; O 4.15 6.10 3.10; C -3.22 6.65 1.94; O -3.22 6.66 3.10; C -0.98 8.32 1.94; O -0.98 8.32 3.10"}}, {"copies": 20, "per_nm²": 15.5, "mean_of_all_copies_eV": {"rev-vdW-DF2": -0.87, "r²SCAN+rVV10": -1.08, "optB88-vdW": -0.81, "RPBE": -0.19}, "in_rev-vdW-DF2": {"copies_by_their_bonds": {"C to 1 Pt": 15, "C to 2 Pt": 4, "C to 3 Pt": 1}, "bonds_to_the_slab_Å": {"C–Pt": "1.84 to 2.19"}, "to_the_nearest_other_copy_Å": "2.30 to 2.73", "mean_bader_charge_e": -0.09, "work_function_eV": 5.86, "largest_move_of_a_slab_atom_Å": 1.49, "the_last_copy_is_bonded": "C to 1 Pt", "the_last_copy's_wavenumbers_cm-1": "212 230 435 440 443 2020", "structure_Å": "C -3.41 6.27 3.29; O -3.41 6.26 4.43; C -3.53 9.55 1.94; O -3.51 9.66 3.09; C 6.66 4.91 1.91; O 6.60 4.81 3.06; C 4.43 3.46 1.90; O 4.37 3.50 3.04; C 1.43 7.22 1.95; O 1.31 7.24 3.10; C 4.39 8.75 3.32; O 4.35 8.79 4.46; C 6.85 7.60 1.91; O 6.55 7.77 3.04; C 4.13 6.48 1.89; O 4.15 6.07 2.99; C 9.79 1.21 1.89; O 9.86 1.28 3.03; C 7.07 2.03 1.95; O 7.05 1.98 3.10; C -0.72 5.42 1.92; O -0.70 5.35 3.07; C -0.06 9.62 1.24; O -0.09 9.66 2.43; C 9.22 3.86 1.90; O 9.20 3.76 3.05; C -0.30 2.80 1.91; O -0.29 2.82 3.06; C 12.18 -0.05 1.92; O 12.28 0.04 3.07; C 2.38 9.70 2.00; O 2.08 10.00 3.10; C -1.71 7.73 1.96; O -1.38 7.87 3.08; C 4.55 0.87 1.99; O 4.51 0.95 3.13; C 2.14 1.75 1.88; O 2.10 1.84 3.03; C 1.92 4.53 1.92; O 1.90 4.57 3.07"}}], "denser_layers": "The search stopped once further copies bound over 3.5 eV more weakly than a lone one on PET-MAD. Beyond 19 in the cell further copies are unbound against CO(g) in every method, so those rows are forced packings. A real layer may saturate well before that, or take up more by rebuilding the face further.", "whether_the_methods_agree_on_further_copies": {"margin_eV": 0.05, "on_each_member's_sign": {"agree": 5, "disagree": 3}, "on_each_pair's_order": {"agree": 27, "disagree": 0, "too_close_to_tell": 1}}, "doubts": ["Some of these results are doubtful; see the notes after them."], "notes_on_the_results": {"doubts": ["With 20 in the cell, atoms of the slab move by up to 1.5 Å, which the listed structures don't show. So those energies include a lifting of atoms or a rebuilding of the face, which wasn't searched for itself. They can lie several eV a cell above the lowest, so no further copy's energy is listed between such a row and the next."]}, "run_times": ["a search for a fragment's layers with the learned potential PET-MAD (126 atoms): 3,106 s on 16 vCPUs (Intel Xeon).", "anneals by molecular dynamics, and relaxations with a learned potential, and not DFT, 9 runs (78 to 116 atoms): 93 to 156 s each on one shared H100.", "relaxations with a learned potential, and not DFT, 9 runs (78 to 116 atoms): 1 to 3 s each on one shared H100.", "rev-vdW-DF2 relaxation of a slab in our DFT code, 35 runs (76 to 116 atoms): 78 to 559 s each on 16 vCPUs (AMD EPYC, Intel Xeon).", "rev-vdW-DF2 single point on a slab in our DFT code, with a search for lower electronic states, 11 runs (76 to 116 atoms): 26 to 1,536 s each on 16 vCPUs (AMD EPYC, Intel Xeon).", "r²SCAN+rVV10 single point on a slab in our DFT code, with a search for lower electronic states, 10 runs (76 to 116 atoms): 201 to 1,106 s each on 16 vCPUs (AMD EPYC, Intel Xeon).", "optB88-vdW single point on a slab in our DFT code, with a search for lower electronic states, 10 runs (76 to 116 atoms): 86 to 269 s each on 16 vCPUs (AMD EPYC, Intel Xeon).", "RPBE single point on a slab in our DFT code, with a search for lower electronic states, 10 runs (76 to 116 atoms): 50 to 141 s each on 16 vCPUs (AMD EPYC, Intel Xeon).", "rev-vdW-DF2 force constants of an adsorbate by finite differences in our DFT code, 9 runs (78 to 116 atoms): 317 to 451 s each on 16 vCPUs (AMD EPYC, Intel Xeon)."]}